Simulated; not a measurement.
{"formula": "Rb2PdI2Br4", "space_group": "I4/mmm", "property": "infrared spectrum", "method": {"name": "r²SCAN+rVV10, from the harmonic vibrations at Γ and the Born charges, with the response to a field in r²SCAN", "program": "dft", "known_error": "In our tests of r²SCAN on 200 measured infrared and Raman lines of 41 crystals, half of the frequencies were within 1.6% and nine in ten within 7%, soft ones worst, but no intensity was compared with a measurement."}, "notes": ["By symmetry, the optical modes are 2A1g + 2B1g + B2g + 3Eg, seen in Raman spectra alone; 3A2u + 4Eu, seen in infrared spectra alone; and A2g + B1u, seen in neither.", "Only a few kinds of bond are examined in naming a mode's motion, so it may also stretch others.", "The lines are at their harmonic, transverse frequencies. Stability away from Γ wasn't calculated. Intensities are areas, averaged over directions and for a mole of the formula as it's written. A relative one has the largest as 100, and is null where symmetry forbids the line. Brackets give the direction of the field that is absorbed. Only the main shares of the kinetic energy are given.", "The values leave out spin–orbit coupling.", "The remaining notes are on the crystal's structure and ground state.", "With spin–orbit coupling a gap in r²SCAN+rVV10 is usually too narrow, so it needn't be nearer the real one than the gap without."], "caution": "The crystal's structure or ground state is in some doubt; see the notes after the results.", "structure": {"cell": {"a": 8.266, "c": 8.796}, "sites": [["Rb", "4d", 0, 0.5, 0.25], ["Pd", "2a", 0, 0, 0], ["I", "4e", 0, 0, 0.3364], ["Br", "8h", 0.2101, 0.2101, 0]], "relaxed_in": "r²SCAN+rVV10", "starting_structure": "a measured one from the Crystallography Open Database"}, "values": {"infrared_active_lines": 7, "strongest_line_cm-1": 62, "its_intensity_km_per_mol": 634, "total_intensity_km_per_mol": 1080, "highest_polar_longitudinal_frequency_cm-1": 263, "lines": [{"frequency_cm-1": 31, "symmetry": "Eg", "relative_intensity": null, "raman_active": true, "kinetic_energy": "Rb 70%, Br 28%"}, {"frequency_cm-1": 39, "symmetry": "A2g", "relative_intensity": null, "raman_active": false, "kinetic_energy": "Br 100%", "motion": "turns PdBr₄ groups"}, {"frequency_cm-1": 43, "symmetry": "Eu (⊥ c)", "relative_intensity": 16, "raman_active": false, "kinetic_energy": "Rb 66%, I 29%"}, {"frequency_cm-1": 47, "symmetry": "A2u (∥ c)", "relative_intensity": 11, "raman_active": false, "kinetic_energy": "Rb 51%, I 48%"}, {"frequency_cm-1": 55, "symmetry": "Eg", "relative_intensity": null, "raman_active": true, "kinetic_energy": "I 46%, Br 33%, Rb 20%"}, {"frequency_cm-1": 62, "symmetry": "A2u (∥ c)", "relative_intensity": 100, "raman_active": false, "kinetic_energy": "Br 28%, Rb 27%, Pd 23%", "motion": "stretches Pd–I"}, {"frequency_cm-1": 64, "symmetry": "B1g", "relative_intensity": null, "raman_active": true, "kinetic_energy": "Rb 95%"}, {"frequency_cm-1": 66, "symmetry": "Eu (⊥ c)", "relative_intensity": 2, "raman_active": false, "kinetic_energy": "Br 40%, I 36%"}, {"frequency_cm-1": 68, "symmetry": "B1u", "relative_intensity": null, "raman_active": false, "kinetic_energy": "Br 100%", "motion": "bends PdBr₄ groups"}, {"frequency_cm-1": 70, "symmetry": "Eg", "relative_intensity": null, "raman_active": true, "kinetic_energy": "I 53%, Br 38%"}, {"frequency_cm-1": 109, "symmetry": "B1g", "relative_intensity": null, "raman_active": true, "kinetic_energy": "Br 95%", "motion": "bends PdBr₄ groups"}, {"frequency_cm-1": 117, "symmetry": "A2u (∥ c)", "relative_intensity": 19, "raman_active": false, "kinetic_energy": "Pd 65%, Br 34%", "motion": "bends PdBr₄ groups"}, {"frequency_cm-1": 121, "symmetry": "Eu (⊥ c)", "relative_intensity": 0, "raman_active": false, "kinetic_energy": "Br 81%", "motion": "bends PdBr₄ groups"}, {"frequency_cm-1": 131, "symmetry": "A1g", "relative_intensity": null, "raman_active": true, "kinetic_energy": "I 95%", "motion": "stretches I–I"}, {"frequency_cm-1": 179, "symmetry": "B2g", "relative_intensity": null, "raman_active": true, "kinetic_energy": "Br 100%", "motion": "stretches Pd–Br antisymmetrically"}, {"frequency_cm-1": 197, "symmetry": "A1g", "relative_intensity": null, "raman_active": true, "kinetic_energy": "Br 95%", "motion": "stretches Pd–Br symmetrically"}, {"frequency_cm-1": 258, "symmetry": "Eu (⊥ c)", "relative_intensity": 22, "raman_active": false, "kinetic_energy": "Pd 62%, Br 38%", "motion": "stretches Pd–Br antisymmetrically"}]}, "ground_state": {"method": "r²SCAN+rVV10", "program": "dft", "energy_above_hull_meV_per_atom": 7, "magnetic_order": "none"}, "notes_on_the_results": {"notes": ["The Born charges, as means over directions and each element's atoms, are 1.34 for Rb, −1.14 for Pd, 1.10 for I and −0.93 for Br. A line's dipole needn't follow from the mean Born charges, since their principal values run from −6.95 to 1.76 for Pd, from −0.55 to 4.38 for I and from −1.36 to −0.36 for Br.", "The remaining notes are on the crystal's structure and ground state.", "Its volume ends 6% smaller than in the measured structure from which it began, which is beyond the usual error.", "In r²SCAN+rVV10, a gap as narrow as this crystal's is often half the real one, or less."]}, "run_times": {"this_property": ["r²SCAN+rVV10 finite-difference Γ-point phonons with their ground state (9 atoms, 5×5×5 k-mesh): 45 s on 16 vCPUs (AMD EPYC).", "r²SCAN DFPT permittivity and Born charges with their ground state (9 atoms, 5×5×5 k-mesh, 7×7×7 k-mesh for the density and further k-points of its own for the field's response): 65 s on 16 vCPUs (AMD EPYC).", "Together these used 29 vCPU-minutes."]}}